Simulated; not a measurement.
{"formula": "TiO(IO3)2", "space_group": "Cmc2_1", "property": "lattice thermal conductivity", "of": {"temperature_K": 300}, "method": {"name": "the phonons' Boltzmann equation with three-phonon, four-phonon and isotope scattering, and wave-like tunnelling between branches, on forces from r²SCAN+rVV10", "program": "The DFT code, phono3py 4.13 and FourPhonon 1.3, with our own scripts for the force constants", "known_error": "In our test of r²SCAN+rVV10 near 300 K on 14 crystals of layers or chains, and none of molecules, it was typically a factor of 1.4 from the measured value, and mostly too high."}, "notes": ["The crystal is taken as perfectly ordered, and any mixing of its elements on one kind of site, as in a solid solution, would usually lower the conductivity, and greatly if their masses differ widely.", "The conductivity is a mean over directions, for the perfect lattice as it is at 0 K, whether or not that survives to this temperature.", "The force constants were fitted to the forces in 70 randomly displaced supercells, with Born charges found by perturbation theory with r²SCAN.", "Across weak bonds the value is the least sure: in three layered crystals, other random supercells moved it by 11 to 24%, and the ratio of the best direction to the worst by up to 37%.", "The strongest bonds set the cubic forces' share, which says little of a loosely held atom.", "The carriers' medians are weighted by the heat that each mode carries, and that of the free path needn't be the product of the other two. These medians follow whichever modes still carry the heat, so more scattering can raise them.", "Branches are counted from the lowest at each wavevector.", "The phonons' mesh has 350 wavevectors, and a listed mode's share of the heat is that of all its equivalent wavevectors together. The modes nearest Γ also stand for the longer waves that the mesh misses, so their shares, and those of the lowest frequencies, depend on the mesh.", "Tunnelling between branches is in the conductivity, and is left out of the shares of the heat and of the medians.", "An element's sites are numbered in the order in which the structure lists them.", "Wavevectors q are in the reciprocal axes of the conventional cell.", "The values leave out spin–orbit coupling.", "The remaining notes are on the crystal's structure and ground state.", "The gap in r²SCAN+rVV10 is typically 20 to 30% too narrow, by our tests."], "structure": {"cell": {"a": 10.173, "b": 8.062, "c": 7.186}, "sites": [["Ti", "4a", 0, 0.0054, 0], ["I", "8b", 0.2416, 0.3062, 0.2344], ["O", "4a", 0, 0.0752, 0.2328], ["O", "8b", 0.1369, 0.1678, 0.5429], ["O", "8b", 0.1378, 0.1701, 0.9266], ["O", "8b", 0.1695, 0.4918, 0.7356]], "relaxed_in": "r²SCAN+rVV10", "starting_structure": "a calculated one from the Materials Project"}, "values": {"conductivity_W_per_m_K": 3.2, "conductivity_by_axis_W_per_m_K": {"a": 2.5, "b": 3.4, "c": 3.6}, "isotopically_pure_conductivity_W_per_m_K": 3.2, "conductivity_in_100_nm_grains_W_per_m_K": 2.5, "conductivity_by_axis_within_one_100_nm_grain_W_per_m_K": {"a": 1.9, "b": 2.8, "c": 2.9}, "frequency_below_which_heat_is_carried_in_100_nm_grains_cm-1": {"50%": 60, "90%": 389}, "percent_of_heat_by_the_lowest_three_branches_in_100_nm_grains": 59, "lattice_thermal_diffusivity_mm2_per_s": 1.5, "isochoric_heat_capacity_MJ_per_m3_K": 2.14, "heat_carriers": {"median_free_path_nm": 15, "median_speed_km_per_s": 2.5, "median_lifetime_ps": 6.1, "percent_of_heat_capacity_that_carries_half_the_heat": 1.6}, "frequency_below_which_heat_is_carried_cm-1": {"50%": 50, "90%": 312}, "percent_of_heat_by_frequency_cm-1": {"0 to 100": 77, "100 to 200": 8, "200 to 300": 4, "300 to 400": 3, "400 to 500": 2, "500 to 600": 2, "over 600": 4}, "percent_of_heat_by_branch": {"1": 19, "2": 26, "3": 22, "4": 4, "5": 4, "6": 1, "7 to 60": 24}, "modes_that_carry_the_most_heat": [{"branch": 2, "at": "q = (1/5, 0, 0)", "equivalent_wavevectors": 2, "frequency_cm-1": 21, "speed_km_per_s": 3.1, "lifetime_ps": 75, "percent_of_heat": 3.5}, {"branch": 2, "at": "q = (0, 0, 1/7)", "equivalent_wavevectors": 2, "frequency_cm-1": 20, "speed_km_per_s": 2.9, "lifetime_ps": 69, "percent_of_heat": 2.9}, {"branch": 3, "at": "q = (1/5, 0, 0)", "equivalent_wavevectors": 2, "frequency_cm-1": 29, "speed_km_per_s": 4.2, "lifetime_ps": 32, "percent_of_heat": 2.7}, {"branch": 3, "at": "q = (0, 0, 1/7)", "equivalent_wavevectors": 2, "frequency_cm-1": 38, "speed_km_per_s": 5.3, "lifetime_ps": 19, "percent_of_heat": 2.6}, {"branch": 3, "at": "q = (1/5, 0, 1/7)", "equivalent_wavevectors": 4, "frequency_cm-1": 45, "speed_km_per_s": 4.4, "lifetime_ps": 14, "percent_of_heat": 2.3}, {"branch": 2, "at": "q = (1/5, 0, 1/7)", "equivalent_wavevectors": 4, "frequency_cm-1": 30, "speed_km_per_s": 3.1, "lifetime_ps": 26, "percent_of_heat": 2.3}, {"branch": 3, "at": "q = (1/5, 1/5, 1/7)", "equivalent_wavevectors": 8, "frequency_cm-1": 50, "speed_km_per_s": 3.4, "lifetime_ps": 10, "percent_of_heat": 2.1}, {"branch": 3, "at": "q = (0, 1/5, 1/7)", "equivalent_wavevectors": 4, "frequency_cm-1": 46, "speed_km_per_s": 4.2, "lifetime_ps": 12, "percent_of_heat": 2.1}], "heat_capacity_weighted_anharmonic_linewidth_percent_of_frequency": 2.5, "cubic_forces_at_classical_thermal_displacements_percent_of_harmonic": 16, "four_phonon_percent_of_heat_carrying_phonons_scattering": 12, "tunnelling_percent_of_conductivity": 11}, "ground_state": {"method": "r²SCAN+rVV10", "program": "dft", "energy_above_hull_meV_per_atom": 8, "magnetic_order": "none"}, "notes_on_the_results": {"notes": ["The conductivity would be 16% higher without four-phonon scattering, and 4% lower in the relaxation-time approximation.", "Our own correction for the longest sound waves, which phono3py's mesh samples poorly, gives 11% of the conductivity.", "The grains' walls are taken to scatter every phonon. The conductivity in grains includes 0.36 W/(m K) of tunnelling, which was calculated again with the walls' scattering added to the modes' widths. The values by axis within one grain include tunnelling.", "Tunnelling isn't calculated again for the mean values without four-phonon scattering and with one isotope of each element, but is held at 0.35 W/(m K).", "By the fitted force constants, the lowest optical mode at Γ is 60 cm⁻¹, moving the atoms mostly along b, with 75% of its kinetic energy on I and 24% on O (24% on O4); and the lowest mode of the waves that double the cell, at q = (1, 0, 1/2), is 10 cm⁻¹, moving the atoms mostly along b, with 75% of its kinetic energy on I and 25% on O (20% on O4). Under 40 cm⁻¹ the fit can be off by tens of cm⁻¹, and can hide a weak instability. A mode can be low because its atoms are heavy, so these shares needn't show which atom is held most loosely.", "A separate calculation of its harmonic spectrum, by frozen waves, found no imaginary mode at its own wavevectors."]}, "run_times": {"this_property": ["Drawing of randomly displaced supercells: 2 s on 4 vCPUs (AMD EPYC).", "r²SCAN+rVV10 single point, 74 runs: from 8 s (60 atoms, 4 k-points) to 29 s (100 atoms, 2×2×2 k-mesh) on 16 vCPUs (AMD EPYC), summing to 19 min.", "r²SCAN DFPT permittivity and Born charges with their ground state (20 atoms, 60 k-points, further k-points of its own for the field's response): 39 s on 16 vCPUs (AMD EPYC).", "phono3py and FourPhonon, phonon Boltzmann transport with three-phonon scattering and randomly sampled four-phonon processes, after a fit of force constants to given forces (20 atoms, 350 three-phonon q-points): 4.5 min on 16 vCPUs (AMD EPYC).", "Together these used 6.5 vCPU-hours."]}}